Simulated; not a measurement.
{"formula": "SrFeRhAs2", "space_group": "I-4m2", "property": "magnetic moments under pressure", "method": {"name": "r²SCAN, from cells of slightly less and more volume with the shape and atoms relaxed, at 0 K", "program": "dft", "known_error": "In our tests of r²SCAN on three strongly magnetic metals, the net moment's fall with pressure was within 12% of the measured one in two of them, but three times too small in YFe₂, and in 29 crystals whose d ln m/d ln V was 1 or more, another meta-GGA found no magnetic order in half, and typically differed by a factor of two in the rest."}, "notes": ["The remaining notes are on the crystal's structure and ground state.", "r²SCAN puts the magnetic metals Cr, Fe and Co too low in energy beside many of their compounds, so one that has been made can seem unstable, most of all where that element is among its competing phases.", "r²SCAN can give a metal moments that are too large, or that the real one lacks, and can choose the wrong order."], "caution": "The crystal's structure or ground state is in some doubt; see the notes after the results.", "structure": {"cell": {"a": 4.097, "c": 11.834}, "sites": [["Sr", "2a", 0, 0, 0], ["Fe", "2c", 0, 0.5, 0.25], ["Rh", "2d", 0, 0.5, 0.75], ["As", "4e", 0, 0, 0.3602]], "relaxed_in": "r²SCAN", "starting_structure": "a calculated one, made by putting other elements into a structure from the Materials Project or the Crystallography Open Database and relaxing it with the learned potential PET-OMat"}, "values": {"log_moment_slope_with_log_volume": 0.59, "hydrostatic_bulk_modulus_GPa": 68.7}, "ground_state": {"method": "r²SCAN", "program": "dft", "energy_above_hull_meV_per_atom": 37, "magnetic_order": "antiferromagnetic"}, "notes_on_the_results": {"notes": ["With 2% less and more volume (steps of 0.02 in ln V), and the shape and atoms relaxed, in the same magnetic order, the pressure changes by +1.42 and −1.33 GPa, which is a bulk modulus of 68.7 GPa. Each 1% of volume changes a by 0.19% and c by 0.62%.", "The integral of the spin density's size, which is 0.68 μB per atom, changes by −1.21% when squeezed and by +1.14% when stretched, so d ln m/d ln V is 0.59.", "The remaining notes are on the crystal's structure and ground state.", "In its magnetic order, a distortion strains the crystal by up to 0.8%, which is averaged out in the structure that is given."]}, "run_times": {"this_property": ["r²SCAN relaxation in a fixed cell, 8 runs (10 atoms, 560 k-points, spin-polarised): from 27 s (2 steps) to 48 s (3 steps) on 16 vCPUs (AMD EPYC), summing to 4.6 min."]}}